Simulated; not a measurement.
{"formula": "Ce2WC2", "space_group": "P4_2/mnm", "property": "surface energy and work function", "of": {"face": "(1 0 1)", "terminations": ["half a plane of Ce, with C at 0.15 Å beneath it as cut", "half a plane of Ce, with W at 1.45 Å beneath it as cut"]}, "method": {"name": "r²SCAN on a slab", "program": "dft", "known_error": "In our r²SCAN tests on four faces of Fe and Ni, work functions were 0.25 to 1.0 eV too low, and Fe's mean surface energy matched measurement; other magnets' are untested."}, "notes": ["The slab was started in the crystal's magnetic order, and no other was tried at the face.", "Its f electrons can settle in other orbitals than the crystal's, which isn't checked directly. In our tests that moved a metal's surface energy by about 0.1 J/m², and made an oxide's far too high.", "The surface stress is rough: in our test on one face of a metal, it went from 0.8 to 1.9 N/m with the mesh and the thickness.", "The moments are sizes, for each element's outermost atoms, however deep those lie. Each is within a sphere whose radius is about 0.4 of its atom's shortest bond, so a change in that bond at the face changes the value by that alone.", "The cut leaves half of one plane on each side, and a face that ends in a whole plane can have very different values.", "The cut breaks 19.3 Ce–W (3.32 to 3.60 Å), 14.8 Ce–Ce (2.99 to 3.51 Å), 11.9 Ce–C (2.51 to 2.64 Å) and 3.0 W–C (2.08 Å) bonds per nm², for the two new faces together.", "The slab's two sides differ, so its energy and stress are their means, and any pair of numbers is in the order of the terminations.", "The slab is bare and stoichiometric. A learned potential (PET-OMat) chose its cut and starting positions, from which r²SCAN relaxed it, with its middle held. A reconstruction may have been missed, and no other thickness was tried.", "The values leave out spin–orbit coupling.", "The remaining notes are on the crystal's structure and ground state.", "r²SCAN leaves the 4f electron of trivalent Ce at the Fermi level, which can make an insulator a metal. A partly filled 4f shell has several states in r²SCAN, and a calculation can end in one that is up to 0.1 eV per atom above the lowest."], "caution": "Some of these results are doubtful; see the notes after them.", "values": {"mean_surface_energy_J_per_m2": 1.73, "work_function_eV": [2.33, 2.93], "mean_tensile_surface_stress_averaged_over_directions_N_per_m": 1.0, "outer_atoms_move_out_from_slab_middle_A": [{"Ce": 0.08}, {"Ce": -0.19}], "moment_within_spheres_of_topmost_atoms_μB": [{"Ce": 1.04}, {"Ce": 0.93}], "their_moment_within_spheres_in_the_crystal_μB": [{"Ce": 0.46}, {"Ce": 0.46}]}, "structure": {"cell": {"a": 5.656, "c": 10.497}, "sites": [["Ce", "8j", 0.1866, 0.1866, 0.3432], ["W", "4f", 0.1792, 0.1792, 0], ["C", "4c", 0, 0.5, 0], ["C", "4e", 0, 0, 0.1431]], "relaxed_in": "r²SCAN", "starting_structure": "a calculated one from the Materials Project", "slab": {"atoms": 60, "thickness_A": 14.9, "surface_cell": {"a": 5.66, "b": 11.92, "gamma": 90.0}}}, "ground_state": {"method": "r²SCAN", "program": "dft", "energy_above_hull_meV_per_atom": 0, "magnetic_order": "antiferromagnetic", "kind_of_order_is_decided_in_this_method": false}, "notes_on_the_results": {"notes": ["Those differ slightly, which adds to the error of any difference between the runs, and can by itself fail a check.", "The final run, on a finer mesh than the relaxation's, leaves forces of up to 0.12 eV/Å, so the moves are rough.", "Another cut of this face gives 1.7 J/m², as the mean of its two sides.", "Another cut of this face, which the learned potential puts about as low or lower, wasn't calculated to the end or failed a check.", "The remaining notes are on the crystal's structure and ground state.", "The magnetic order is undecided, since the lowest states are too close to rank with confidence. DFT often gives a metal weak moments that the real one lacks, so this one's may not be real."]}, "run_times": {"this_property": ["The learned potential PET-OMat, first guess at the structure, which DFT may not use (20 atoms): 8 s on 4 vCPUs (AMD EPYC).", "The learned potential PET-OMat, screening and relaxations of candidate slabs, 4 runs: from 57 s (at most 96 atoms, 1 face) to 3.7 min (at most 96 atoms, 10 faces) on 16 vCPUs, summing to 8.3 min.", "r²SCAN relaxation in a fixed cell, 3 runs (spin-polarised, cell with vacuum): from 59 s (20 atoms, 49 k-points, 6 steps) to 30 min (60 atoms, 28 k-points, 9 steps) on 16 vCPUs (AMD EPYC), summing to 51 min.", "r²SCAN single point, 6 runs (spin-polarised): from 54 s (20 atoms, 100 k-points, cell with vacuum) to 23 min (60 atoms, 50 k-points, cell with vacuum) on 16 vCPUs (AMD EPYC), summing to 50 min.", "r²SCAN relaxation in a fixed cell, with its SCF unconverged, 3 runs (28 k-points, spin-polarised, cell with vacuum): from 23 min (40 atoms) to 1.7 h (60 atoms) on 16 vCPUs, summing to 3.4 h.", "r²SCAN relaxation in a fixed cell (40 atoms, 28 k-points, spin-polarised, cell with vacuum, 12 steps): 3.2 h on 32 vCPUs (AMD EPYC).", "r²SCAN single point, with its SCF unconverged (40 atoms, 60 k-points, spin-polarised, cell with vacuum): 62 min on 16 vCPUs (Intel Xeon).", "r²SCAN single point (40 atoms, 60 k-points, spin-polarised, cell with vacuum): 2.2 h on 32 vCPUs (Intel Xeon).", "r²SCAN relaxation in a fixed cell, out of memory (60 atoms, 28 k-points, spin-polarised, cell with vacuum): 4 s on 32 vCPUs (AMD EPYC).", "Together these used 272 vCPU-hours.", "These runs were for 5 cuts of its faces together."]}}